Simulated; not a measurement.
{"layers_of": "Ti", "formula": "Ti", "series": "Only the coverage changes.", "face": "C54-TiSi₂(111)", "about": "Part of a network of reactions for the thermal atomic layer deposition of TiSi2 on itself. The slab was cut from the crystal at rev-vdW-DF2's lattice (a = 4.805, b = 8.267, c = 8.541 Å), and is 6.9 Å thick, with its lowest 42% of atoms held and Si outermost. In rev-vdW-DF2 it had the lowest surface energy of 26 endings of 9 low-index faces that aren't polar, each in its smallest cell, at chemical potentials midway between those of the film's equilibria with its two neighbouring solids. In rev-vdW-DF2's tests of this slab with Cl, CO and an adatom, a finer k-mesh than the energies' moved an energy of adsorption by up to 0.01 eV (1.1%), a wider cell (where the site was the same) by 0.006 eV (0.5%), and more held layers by 0.04 eV (3.5%), where the percentages are of those energies' mean size. The film is taken to be this form of the crystal, though it may grow in another, or be amorphous.", "method": "Plane-wave PAW DFT in our DFT code. rev-vdW-DF2 made the structures and vibrations, from starts that learned potentials proposed, and r²SCAN+rVV10, optB88-vdW and RPBE are single points on those structures. optB88-vdW is close kin to rev-vdW-DF2, so their agreement shows little. RPBE has no dispersion, so it binds large fragments too weakly, to the slab and to each other. A star marks what is adsorbed. Energies are electronic, with no zero-point energy unless they say so. PET-MAD ran with D3 dispersion. The slab is Ti24Si48, with its lowest 30 atoms held, in a cell of 1.36 nm² by 22.5 Å, with a dipole correction. Its k-mesh is 2×2 shifted for structures and 3×3 for energies, which are extrapolated from a Gaussian smearing of 0.2 eV. Each energy had a search for lower electronic states. rev-vdW-DF2's also tested for a magnet, and the other methods have spin only where it found one. But r²SCAN+rVV10, which favours magnets, was tried with spin on this layer in any case. Each layer is the lowest that was found with every copy whole and touching the slab, and with no atom of the slab over about 1.8 Å from its site. It has to repeat with the cell, so an order that doesn't fit is missed. Copies may not come within bonding distance, of about 1.25 single bonds, except by metal, Si or B atoms, or as bare P. Nothing here tests a layer against breaking up, or against a compound of the film.", "known_errors": ["Against 9 binding energies of H, O and small molecules on Ru, Rh and Ir, derived from measurements, the mean absolute error was 0.33 eV (29% of the mean size) in rev-vdW-DF2, 0.49 (43%) in r²SCAN+rVV10, 0.33 (29%) in optB88-vdW and 0.29 (25%) in RPBE. In rev-vdW-DF2, all of them were too strong. RPBE's error is mostly that of NH₃ and two alkanes, which it binds too weakly or not at all. In rev-vdW-DF2, 7 differences between them of over 0.2 eV (0.61 on average) were 25% off, and 100% had the right sign. So rev-vdW-DF2 missed our pass mark (0.2 eV and 25%, with differences under 50% off and 85% right in sign). Trends between faces are barely tested. No measured case had a halogen, a precursor or a large ligand, or was on Mo or a compound.", "Against the 7 densest layers seen in vacuum on Ru and Rh, the mean absolute error was 0.10 of a layer (17% of the mean size) in rev-vdW-DF2, 0.14 (23%) in r²SCAN+rVV10, 0.10 (17%) in optB88-vdW and 0.08 (14%) in RPBE. Ours end where one more molecule binds by under 30 kT, partly at assumed temperatures, and Cl's and Br's were 56% and 31% too dense in rev-vdW-DF2, though slow sticking may limit the measured ones. Against 2 measured falls of binding with coverage on Ru, the mean absolute error was 0.18 eV (41% of the mean size) in rev-vdW-DF2, 0.15 (34%) in r²SCAN+rVV10, 0.18 (40%) in optB88-vdW and 0.07 (16%) in RPBE. So rev-vdW-DF2 met our pass mark (20% in the layers, and 0.2 eV and 50% in the falls). No measured case was of a large ligand, or on Mo or a compound.", "For 42 random fragments and faces, a search twice as long from another seed differed by 0.010 eV a copy on average over 216 counts (4% of their mean change with coverage), and 0.24 at worst, where no atom of the slab had moved by over 0.8 Å. Where one had, it was 0.037 eV a copy on average over 69 counts (11% of their mean change with coverage), and 0.23 at worst.", "In 54 random cases with no spin in the narrower cells, VASP's r²SCAN+rVV10 gave the changes in a copy's mean energy with coverage within 0.011 eV of this program's on average (2.4% of their mean size), and 0.05 eV at worst."], "search": "At each count the learned potential PET-MAD began 64 to 112 relaxations, of ordered and random arrangements and of changes to the lowest. Another learned potential also ranked the lowest, with short anneals. DFT relaxed up to 4 of each count, and a lower one may exist.", "reaction": "Ti(solid) → Ti*", "how_to_read": "A further copy's energy is the mean for those added since the row before. Structures have z from the clean slab's highest atom. Only the last listed copy vibrates, with everything else still, and it needn't be a typical one.", "clean_face_in_rev-vdW-DF2": {"sides_Å": [[11.89, 0.0], [-3.26, 11.46]], "repeats_of_its_smallest_cell": 6, "work_function_eV": 4.68, "highest_atoms_Å": "Si 5.89 2.70 -2.36; Si -0.05 2.70 -2.36; Si 8.77 6.52 -2.36; Si 2.82 6.52 -2.36; Si 5.70 10.34 -2.36; Si -0.24 10.34 -2.36; Ti 1.99 1.18 -1.77; Ti 7.94 1.18 -1.77; Ti 4.87 5.00 -1.77; Ti -1.08 5.00 -1.77; Ti 1.80 8.82 -1.77; Ti 7.74 8.82 -1.77; Ti 4.92 0.45 -1.00; Ti 10.87 0.45 -1.00; Ti 7.80 4.27 -1.00; Ti 1.86 4.27 -1.00; Ti 4.73 8.09 -1.00; Ti -1.21 8.09 -1.00; Si 3.81 2.75 -0.64; Si 9.75 2.75 -0.64; Si 6.68 6.57 -0.64; Si 0.74 6.57 -0.64; Si 3.61 10.39 -0.64; Si -2.33 10.39 -0.64; Si 6.14 2.61 0.00; Si 0.20 2.61 0.00; Si 9.02 6.43 0.00; Si 3.07 6.43 0.00; Si 5.95 10.25 0.00; Si 0.01 10.25 0.00"}, "layers": [{"copies": 1, "per_nm²": 0.7, "each_further_copy_eV": {"rev-vdW-DF2": -0.23, "r²SCAN+rVV10": -0.38, "optB88-vdW": -0.22, "RPBE": -0.28, "range": "0.16 eV, 58% of their mean size (0.16 eV without RPBE)", "signs": "agree"}, "in_rev-vdW-DF2": {"copies_by_their_bonds": {"Ti to 4 Si and 2 Ti": 1}, "bonds_to_the_slab_Å": {"Ti–Si": "2.56 to 2.69", "Ti–Ti": "2.51 to 3.25"}, "mean_bader_charge_e": 0.96, "work_function_eV": 4.39, "moment_of_the_cell_μB": 0.78, "largest_move_of_a_slab_atom_Å": 0.17, "the_last_copy's_wavenumbers_cm-1": "179 196 215", "structure_Å": "Ti 8.07 1.08 0.56"}}, {"copies": 4, "per_nm²": 2.9, "each_further_copy_eV": {"rev-vdW-DF2": -0.2, "r²SCAN+rVV10": -0.36, "optB88-vdW": -0.19, "RPBE": -0.23, "range": "0.17 eV, 69% of their mean size (0.17 eV without RPBE)", "signs": "agree"}, "mean_of_all_copies_eV": {"rev-vdW-DF2": -0.21, "r²SCAN+rVV10": -0.36, "optB88-vdW": -0.2, "RPBE": -0.24}, "in_rev-vdW-DF2": {"copies_by_their_bonds": {"Ti to 4 Si and 2 Ti": 4}, "bonds_to_the_slab_Å": {"Ti–Si": "2.50 to 2.67", "Ti–Ti": "2.51 to 3.19"}, "to_the_nearest_other_copy_Å": "4.75 to 4.76", "mean_bader_charge_e": 0.95, "work_function_eV": 3.82, "moment_of_the_cell_μB": 0.0, "largest_move_of_a_slab_atom_Å": 0.35, "the_last_copy's_wavenumbers_cm-1": "167 205 230", "structure_Å": "Ti 5.21 4.75 0.60; Ti 2.03 8.62 0.51; Ti 7.97 8.62 0.51; Ti -0.74 4.75 0.60"}}, {"copies": 6, "per_nm²": 4.4, "each_further_copy_eV": {"rev-vdW-DF2": 0.02, "r²SCAN+rVV10": -0.12, "optB88-vdW": 0.03, "RPBE": 0.04, "range": "0.16 eV, of values near zero (0.15 eV without RPBE)", "signs": "differ, but only by RPBE's"}, "mean_of_all_copies_eV": {"rev-vdW-DF2": -0.13, "r²SCAN+rVV10": -0.28, "optB88-vdW": -0.12, "RPBE": -0.15}, "in_rev-vdW-DF2": {"copies_by_their_bonds": {"Ti to 4 Si and 2 Ti": 6}, "bonds_to_the_slab_Å": {"Ti–Si": "2.49 to 2.64", "Ti–Ti": "2.54 to 3.09"}, "to_the_nearest_other_copy_Å": "4.78", "mean_bader_charge_e": 0.93, "work_function_eV": 3.59, "moment_of_the_cell_μB": 0.0, "largest_move_of_a_slab_atom_Å": 0.42, "the_last_copy's_wavenumbers_cm-1": "169 197 235", "structure_Å": "Ti 5.28 4.68 0.57; Ti -0.67 4.68 0.57; Ti 8.34 0.86 0.57; Ti 2.40 0.86 0.57; Ti 2.21 8.50 0.57; Ti 8.15 8.49 0.57"}}, {"copies": 8, "per_nm²": 5.9, "mean_of_all_copies_eV": {"rev-vdW-DF2": -0.13, "r²SCAN+rVV10": -0.22, "optB88-vdW": -0.15, "RPBE": -0.12}, "in_rev-vdW-DF2": {"copies_by_their_bonds": {"Ti to 5 Si and 2 Ti": 2, "Ti to 5 Si and 4 Ti": 2, "Ti to 3 Si and 2 Ti": 1, "Ti to 3 Si and 1 Ti": 1, "Ti to 5 Si and 3 Ti": 1, "Ti to 4 Si and 1 Ti": 1}, "bonds_to_the_slab_Å": {"Ti–Si": "2.40 to 3.02", "Ti–Ti": "2.47 to 3.39"}, "to_the_nearest_other_copy_Å": "2.89 to 4.62", "contacts_of_bonding_length_between_copies": {"Ti–Ti": 5}, "mean_bader_charge_e": 0.95, "work_function_eV": 3.88, "moment_of_the_cell_μB": 2.84, "largest_move_of_a_slab_atom_Å": 1.54, "the_last_copy_is_bonded": "Ti to 4 Si and 1 Ti", "the_last_copy's_wavenumbers_cm-1": "144 181 228", "structure_Å": "Ti 3.52 1.08 0.97; Ti 2.14 3.99 1.46; Ti 4.99 3.54 0.54; Ti 8.09 7.36 0.12; Ti 1.88 7.34 0.16; Ti -0.73 3.31 0.15; Ti 8.15 -0.37 0.32; Ti 7.87 4.10 1.45"}}, {"copies": 10, "per_nm²": 7.3, "mean_of_all_copies_eV": {"rev-vdW-DF2": -0.15, "r²SCAN+rVV10": -0.22, "optB88-vdW": -0.18, "RPBE": -0.13}, "in_rev-vdW-DF2": {"copies_by_their_bonds": {"Ti to 5 Si and 3 Ti": 5, "Ti to 4 Si and 1 Ti": 2, "Ti to 3 Si and 1 Ti": 2, "Ti to 5 Si and 4 Ti": 1}, "bonds_to_the_slab_Å": {"Ti–Si": "2.44 to 3.06", "Ti–Ti": "2.44 to 3.41"}, "to_the_nearest_other_copy_Å": "2.39 to 3.49", "contacts_of_bonding_length_between_copies": {"Ti–Ti": 8}, "mean_bader_charge_e": 0.89, "work_function_eV": 3.72, "moment_of_the_cell_μB": 0.44, "largest_move_of_a_slab_atom_Å": 1.7, "the_last_copy_is_bonded": "Ti to 4 Si and 1 Ti", "the_last_copy's_wavenumbers_cm-1": "144 195 226", "structure_Å": "Ti 5.19 7.91 1.38; Ti -0.63 11.05 0.12; Ti 8.37 7.29 0.24; Ti 5.10 10.78 0.12; Ti 2.19 7.07 0.26; Ti -0.68 3.20 0.12; Ti -0.76 7.06 1.81; Ti -1.81 9.19 1.63; Ti 5.44 3.36 0.14; Ti 8.05 3.83 1.47"}}, {"copies": 12, "per_nm²": 8.8, "mean_of_all_copies_eV": {"rev-vdW-DF2": -0.03, "r²SCAN+rVV10": -0.06, "optB88-vdW": -0.05, "RPBE": 0.0}, "in_rev-vdW-DF2": {"copies_by_their_bonds": {"Ti to 4 Si and 1 Ti": 3, "Ti to 5 Si and 3 Ti": 3, "Ti to 2 Si": 2, "Ti to 5 Si and 4 Ti": 2, "Ti to 3 Si and 1 Ti": 1, "Ti to 5 Si and 2 Ti": 1}, "bonds_to_the_slab_Å": {"Ti–Si": "2.38 to 3.12", "Ti–Ti": "2.49 to 3.41"}, "to_the_nearest_other_copy_Å": "2.41 to 3.46", "contacts_of_bonding_length_between_copies": {"Ti–Ti": 15}, "mean_bader_charge_e": 0.79, "work_function_eV": 3.72, "moment_of_the_cell_μB": 0.53, "largest_move_of_a_slab_atom_Å": 1.6, "the_last_copy_is_bonded": "Ti to 5 Si and 3 Ti", "the_last_copy's_wavenumbers_cm-1": "195 239 291", "structure_Å": "Ti 5.87 5.79 2.23; Ti 5.09 0.10 1.50; Ti 2.85 9.53 2.45; Ti 4.62 8.15 1.55; Ti 11.03 0.18 1.49; Ti 8.03 -0.43 0.62; Ti 2.09 7.24 0.24; Ti 7.88 7.21 0.52; Ti 7.64 4.34 1.44; Ti 5.14 3.47 0.21; Ti -0.85 3.34 0.10; Ti 2.27 -0.48 0.11"}}, {"copies": 18, "per_nm²": 13.2, "mean_of_all_copies_eV": {"rev-vdW-DF2": 0.01, "r²SCAN+rVV10": 0.03, "optB88-vdW": 0.04, "RPBE": 0.06}, "in_rev-vdW-DF2": {"copies_by_their_bonds": {"Ti to 3 Si and 1 Ti": 6, "Ti to 4 Si and 2 Ti": 6, "Ti to 2 Si": 6}, "bonds_to_the_slab_Å": {"Ti–Si": "2.48 to 2.79", "Ti–Ti": "2.65 to 2.83"}, "to_the_nearest_other_copy_Å": "2.63 to 2.74", "contacts_of_bonding_length_between_copies": {"Ti–Ti": 42}, "mean_bader_charge_e": 0.48, "work_function_eV": 3.88, "largest_move_of_a_slab_atom_Å": 0.76, "the_last_copy_is_bonded": "Ti to 2 Si", "the_last_copy's_wavenumbers_cm-1": "173 201 229", "structure_Å": "Ti 2.59 3.54 1.42; Ti -3.55 11.18 1.42; Ti 8.53 3.54 1.42; Ti 5.46 7.36 1.42; Ti 2.39 11.18 1.42; Ti -0.48 7.36 1.42; Ti 2.57 8.26 0.76; Ti -0.30 4.45 0.75; Ti 8.52 8.27 0.76; Ti 8.71 0.62 0.75; Ti 5.64 4.45 0.75; Ti 2.77 0.62 0.75; Ti 7.64 5.96 1.94; Ti 4.76 2.14 1.94; Ti 1.69 5.96 1.94; Ti -1.37 9.78 1.94; Ti -1.18 2.14 1.94; Ti 4.57 9.78 1.94"}}, {"copies": 24, "per_nm²": 17.6, "each_further_copy_eV": {"rev-vdW-DF2": -0.15, "r²SCAN+rVV10": -0.28, "optB88-vdW": -0.14, "RPBE": -0.19, "range": "0.14 eV, 74% of their mean size (0.14 eV without RPBE)", "signs": "agree"}, "mean_of_all_copies_eV": {"rev-vdW-DF2": -0.03, "r²SCAN+rVV10": -0.05, "optB88-vdW": 0.0, "RPBE": 0.0}, "in_rev-vdW-DF2": {"copies_by_their_bonds": {"Ti to 2 Si": 6, "Ti to 1 Si": 6, "Ti to 4 Si and 2 Ti": 6, "Ti to 3 Si and 1 Ti": 6}, "bonds_to_the_slab_Å": {"Ti–Si": "2.58 to 2.74", "Ti–Ti": "2.64 to 2.79"}, "to_the_nearest_other_copy_Å": "2.55 to 2.58", "contacts_of_bonding_length_between_copies": {"Ti–Ti": 78}, "mean_bader_charge_e": 0.38, "work_function_eV": 3.51, "moment_of_the_cell_μB": 4.54, "largest_move_of_a_slab_atom_Å": 0.8, "the_last_copy_is_bonded": "Ti to 3 Si and 1 Ti", "the_last_copy's_wavenumbers_cm-1": "207 222 239", "structure_Å": "Ti -1.50 9.84 2.06; Ti 10.58 2.20 2.06; Ti 7.52 6.03 2.06; Ti 4.45 9.84 2.06; Ti 4.64 2.20 2.06; Ti 1.57 6.02 2.06; Ti 4.33 5.23 2.80; Ti 1.27 9.05 2.81; Ti 1.46 1.41 2.80; Ti 10.28 5.23 2.80; Ti 7.21 9.05 2.80; Ti 7.40 1.41 2.81; Ti 8.73 0.67 0.72; Ti 5.67 4.49 0.73; Ti 2.60 8.31 0.73; Ti 2.79 0.67 0.72; Ti -0.28 4.49 0.72; Ti 8.54 8.31 0.72; Ti 5.47 7.40 1.43; Ti 2.40 11.22 1.43; Ti 2.59 3.58 1.43; Ti -0.48 7.40 1.43; Ti 8.34 11.22 1.43; Ti 8.54 3.58 1.43"}}, {"copies": 30, "per_nm²": 22.0, "mean_of_all_copies_eV": {"rev-vdW-DF2": 0.19, "r²SCAN+rVV10": 0.24, "optB88-vdW": 0.19, "RPBE": 0.25}, "in_rev-vdW-DF2": {"copies_by_their_bonds": {"Ti to 1 Si": 12, "Ti to 3 Si and 1 Ti": 6, "Ti to 2 Si and 1 Ti": 6, "Ti to 4 Si and 3 Ti": 6}, "bonds_to_the_slab_Å": {"Ti–Si": "2.50 to 2.81", "Ti–Ti": "2.62 to 3.35"}, "to_the_nearest_other_copy_Å": "2.32 to 2.68", "contacts_of_bonding_length_between_copies": {"Ti–Ti": 90}, "mean_bader_charge_e": 0.38, "work_function_eV": 3.69, "largest_move_of_a_slab_atom_Å": 1.27, "the_last_copy_is_bonded": "Ti to 4 Si and 3 Ti", "the_last_copy's_wavenumbers_cm-1": "195 225 258", "structure_Å": "Ti 10.36 1.71 2.02; Ti 7.30 5.53 2.02; Ti -1.72 9.35 2.02; Ti 4.23 9.35 2.02; Ti 1.35 5.53 2.02; Ti 4.42 1.71 2.02; Ti 6.11 -0.04 1.79; Ti 3.04 3.78 1.78; Ti 5.91 7.59 1.79; Ti -0.03 7.60 1.79; Ti 8.98 3.77 1.78; Ti 0.16 -0.05 1.79; Ti 1.68 2.13 3.25; Ti -1.39 5.94 3.25; Ti 1.48 9.77 3.25; Ti 7.43 9.76 3.25; Ti 4.55 5.94 3.25; Ti 7.62 2.12 3.25; Ti 5.32 3.75 3.33; Ti 2.25 7.57 3.33; Ti 5.13 11.39 3.33; Ti -0.82 11.39 3.33; Ti 8.20 7.57 3.33; Ti 11.26 3.75 3.33; Ti 7.94 8.87 0.58; Ti 8.14 1.22 0.58; Ti -0.88 5.05 0.58; Ti 5.07 5.04 0.59; Ti 2.19 1.23 0.59; Ti 2.00 8.87 0.59"}}], "denser_layers": "With 31 copies PET-MAD's relaxations left no such layer: one of the slab's atoms left its site (22 starts); a copy rose out of contact with the slab (10 starts). DFT didn't try that count. So the last row is where the search ended, and a real layer may saturate before or after it.", "unevenness": "In rev-vdW-DF2 these counts lie above patches of a thinner and a denser layer: 6 (0.28 eV a cell), 8 (0.24 eV a cell), 12 (1.07 eV a cell), 18 (1.28 eV a cell). Either the copies gather into islands, or the denser layer rebuilds the face, or the cell or the search missed a lower arrangement.", "lower_structures": ["In rev-vdW-DF2, with 10 in the cell, a start in which one of the slab's atoms left its site ended 0.25 eV a cell lower, so that layer is at best metastable.", "In rev-vdW-DF2, with 12 in the cell, a start in which one of the slab's atoms left its site ended 1.89 eV a cell lower, so that layer is at best metastable.", "In rev-vdW-DF2, with 30 in the cell, a start in which a copy rose out of contact with the slab ended 4.79 eV a cell lower, so that layer is at best metastable."], "whether_the_methods_agree_on_further_copies": {"margin_eV": 0.05, "on_each_member's_sign": {"agree": 3, "disagree": 0, "too_close_to_tell": 1}, "on_each_pair's_order": {"agree": 4, "disagree": 0, "too_close_to_tell": 2}}, "doubts": ["Some of these results are doubtful; see the notes after them."], "notes_on_the_results": {"doubts": ["The layer of 6 had the program's warning on its electronic state: changed order.", "The layer of 8 has a moment in r²SCAN+rVV10 that differs from rev-vdW-DF2's by over 2 μB, so that energy may include the slab's own magnetism.", "The layer of 8 had the program's warning on its electronic state: changed order.", "The layer of 10 had the program's warning on its electronic state: changed order.", "The layer of 18 had the program's warning on its electronic state: changed order, unconfirmed state.", "The layer of 30 had the program's warning on its electronic state: changed order.", "The layer of 28 has no energy. In DFT a copy rose out of contact with the slab.", "With 8, 10, 12, 30 in the cell, atoms of the slab move by up to 1.7 Å, which the listed structures don't show. So those energies include a lifting of atoms or a rebuilding of the face, which wasn't searched for itself. They can lie several eV a cell above the lowest, so no further copy's energy is listed between such a row and the next."]}, "run_times": ["a search for a fragment's layers with the learned potential PET-MAD (104 atoms): 3,936 s on 16 vCPUs (AMD EPYC).", "anneals by molecular dynamics, and relaxations with a learned potential, and not DFT, 10 runs (73 to 102 atoms): 102 to 141 s each on one shared H100.", "relaxations with a learned potential, and not DFT, 10 runs (73 to 102 atoms): 1 to 5 s each on one shared H100.", "rev-vdW-DF2 relaxation of a slab in our DFT code, 31 runs (72 to 102 atoms): 25 to 909 s each on 16 vCPUs (AMD EPYC).", "rev-vdW-DF2 single point on a slab in our DFT code, with a search for lower electronic states, 11 runs (72 to 102 atoms): 15 to 1,286 s each on 16 vCPUs (AMD EPYC).", "r²SCAN+rVV10 single point on a slab in our DFT code, with a search for lower electronic states, 11 runs (72 to 102 atoms): 68 to 2,257 s each on 16 vCPUs (AMD EPYC).", "optB88-vdW single point on a slab in our DFT code, with a search for lower electronic states, 10 runs (72 to 102 atoms): 23 to 504 s each on 16 vCPUs (AMD EPYC).", "RPBE single point on a slab in our DFT code, with a search for lower electronic states, 10 runs (72 to 102 atoms): 31 to 525 s each on 16 vCPUs (AMD EPYC).", "rev-vdW-DF2 force constants of an adsorbate by finite differences in our DFT code, 9 runs (73 to 102 atoms): 107 to 277 s each on 16 vCPUs (AMD EPYC).", "r²SCAN+rVV10 single point on a slab in our DFT code, with a search for lower electronic states (102 atoms): 3,256 s on 32 vCPUs (AMD EPYC)."]}